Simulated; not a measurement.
{"formula": "SrTiGe2O7", "space_group": "C2", "property": "elastic stiffness", "method": {"name": "r²SCAN, from the stresses under strains of about 1% with the atoms relaxed, at 0 K", "program": "dft", "known_error": "In our tests of r²SCAN on semiconductors and insulators without moments, the bulk modulus was typically 6% from the measured one (167 crystals), and the shear modulus 4%, mostly too high (57)."}, "notes": ["The constants are the independent ones, in Voigt's notation, with x along a and y in the plane of a and b.", "The first three moduli are a polycrystal's, as Hill's means of Reuss's and Voigt's bounds, and they give the sound speeds and the Debye temperature. The hydrostatic bulk modulus is a single crystal's, in the limit of zero pressure. The minimum conductivity is Cahill's estimate of what vibrations alone would carry in the same solid fully disordered, at high temperature, and isn't the crystal's.", "An elastically stable crystal can still have unstable vibrations.", "The remaining notes are on the crystal's structure and ground state.", "In a wide-gap oxide of Ti, V, Nb, Ta, Mo or W, the gap in r²SCAN is typically 0 to 15% below the measured edge of absorption, by our tests."], "structure": {"cell": {"a": 7.033, "b": 8.495, "c": 4.776, "beta": 98.83}, "sites": [["Sr", "2a", 0, 0, 0], ["Ti", "2a", 0, 0.5842, 0], ["Ge", "4c", 0.2214, 0.2637, 0.4328], ["O", "2b", 0, 0.1758, 0.5], ["O", "4c", 0.1222, 0.7705, 0.2539], ["O", "4c", 0.166, 0.4348, 0.2293], ["O", "4c", 0.2027, 0.6168, 0.7837]], "relaxed_in": "r²SCAN", "starting_structure": "a calculated one from the Alexandria database"}, "values": {"bulk_modulus_GPa": 121, "shear_modulus_GPa": 60.1, "young_modulus_GPa": 155, "poisson_ratio": 0.29, "elastically_stable": true, "elastic_constants_GPa": {"C11": 249, "C12": 74.3, "C13": 100, "C22": 145, "C23": 100, "C33": 210, "C44": 78.8, "C55": 79.8, "C66": 52.8, "C15": 7.8, "C25": 31.8, "C35": 17.7, "C46": 11.3}, "density_g_per_cm3": 4.63, "hydrostatic_bulk_modulus_GPa": 113, "bulk_modulus_bounds_GPa": [113, 128], "shear_modulus_bounds_GPa": [55.9, 64.3], "universal_anisotropy_index": 0.88, "bulk_over_shear_modulus": 2.01, "young_moduli_along_x_y_z_GPa": [194, 86.5, 129], "linear_compressibilities_along_x_y_z_per_TPa": [1.86, 5.53, 1.45], "longitudinal_sound_speed_km_per_s": 6.59, "transverse_sound_speed_km_per_s": 3.6, "mean_sound_speed_km_per_s": 4.02, "debye_temperature_K": 511, "minimum_lattice_thermal_conductivity_W_per_m_K": 1.4}, "ground_state": {"method": "r²SCAN", "program": "dft", "energy_above_hull_meV_per_atom": 56, "magnetic_order": "none"}, "run_times": {"this_property": ["r²SCAN relaxation in a fixed cell for the elastic constants, 9 runs (11 atoms, 144 k-points): from 9 s (2 steps) to 25 s (6 steps) on 16 vCPUs (AMD EPYC), summing to 2.5 min."]}}